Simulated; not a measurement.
{"formula": "CoPd2Te2", "space_group": "Ibam", "property": "vacancy", "of": {"defect": "Te vacancy", "charge": 0}, "method": {"name": "r²SCAN supercell, relaxed in a fixed cell", "program": "dft", "known_error": "In 25 pure metals the vacancy's energy was 0.3 eV from the measured one on average and up to 1.1 eV off; no alloy or metallic compound was checked, and of magnetic compounds only two oxides, whose O vacancies were 0.3 and 0.9 eV too high."}, "notes": ["The values leave out spin–orbit coupling.", "The remaining notes are on the crystal's structure and ground state.", "r²SCAN puts the magnetic metals Cr, Fe and Co too low in energy beside many of their compounds, so this crystal's energy above the hull may be too high."], "caution": "The crystal's structure or ground state is in some doubt; see the notes after the results.", "structure": {"cell": {"a": 6.307, "b": 11.152, "c": 5.219}, "sites": [["Co", "4a", 0, 0, 0.25], ["Pd", "8j", 0.1319, 0.3935, 0], ["Te", "8j", 0.2163, 0.1422, 0]], "relaxed_in": "r²SCAN", "starting_structure": "a calculated one from the Materials Project"}, "values": {"formation_energy_with_its_atom_put_in_its_element_eV": null, "element_as": null, "change_of_net_moment_muB": null}, "ground_state": {"method": "r²SCAN", "program": "dft", "energy_above_hull_meV_per_atom": 72, "magnetic_order": "antiferromagnetic", "kind_of_order_is_decided_in_this_method": false}, "notes_on_the_results": {"notes": ["Its energy isn't settled. It changes the moments of atoms over 5.2 Å away by up to 0.4 μB, so the supercell has left the crystal's magnetic state. In a supercell of 60 atoms that repeats every 10.4 Å, the calculation gave 2.11 eV for the vacancy on Te, against trigonal Te (space group P3_121). The cell's net moment changed by 2.34 μB. A lone vacancy's energy in this crystal may be very different, so nothing here counts as a value. A learned potential (PET-OMat) gave DFT its first guess.", "The remaining notes are on the crystal's structure and ground state.", "The magnetic order is undecided, since the lowest states are too close to rank with confidence. DFT often gives a metal weak moments that the real one lacks, so this one's may not be real."]}, "run_times": {"this_property": ["The learned potential PET-OMat, relaxations of a supercell with a vacancy (59 atoms, 2 defect positions): 46 s on 16 vCPUs (AMD EPYC).", "r²SCAN relaxation in a fixed cell, 3 runs (18 k-points, spin-polarised): from 2.6 min (60 atoms, 4 steps) to 9.0 min (59 atoms, 6 steps) on 16 vCPUs (AMD EPYC), summing to 20 min.", "r²SCAN single point, 6 runs (spin-polarised): from 23 s (20 atoms, 54 k-points) to 26 min (59 atoms, 150 k-points) on 16 vCPUs (AMD EPYC), summing to 75 min.", "Together these used 25 vCPU-hours.", "Its runs, timed or not, include those on the perfect crystal, but not any shared ones behind its element's energy."]}}